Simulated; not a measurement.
{"formula": "Tl4SmY3S8", "space_group": "R-3m", "property": "relaxed structure and formation energy", "method": {"name": "r²SCAN+rVV10", "program": "our DFT code"}, "notes": ["A learned potential took the relaxation's first steps, and DFT finished it. No distortion of lower symmetry was looked for, except any that an order of spins or orbitals brings, so the crystal may be unstable against one.", "The values with spin–orbit coupling rest on a further run, with no atom moved. All the others leave it out. In our tests on six compounds, our DFT code and VASP differed by 0.01 eV per atom on average in the coupling's effect on the formation energy.", "The hull is built from a list of measured and predicted phases of these elements, in the same method. Most of those were relaxed by a learned potential and then loosely by DFT, which in a few left the potential's cell as it was.", "A label such as Tl1 counts that element's sites, in the structure's order.", "Our list of phases has no other structure of this formula, so none was compared.", "Sm is calculated as trivalent, with its 4f electrons held in the core, so their moment and levels are left out. Its PAW file is pslibrary's, regenerated with an added f projector that was set by agreement with VASP.", "Holding 4f in the core leaves false steps in formation energy from one lanthanide to the next. The energy above the hull mostly cancels these steps. A frozen 4f shell overstates the lanthanides' contraction. In our r²SCAN tests against measured cells, insulators' volumes were typically 2% too large with Pr or Nd and 1 to 2% too small with Dy to Tm, against 0.5% too large with Y, La or Lu. Sm's empty 4f level may really lie below the conduction band, and narrow the gap.", "The gap in r²SCAN+rVV10 is typically 20 to 30% too narrow, by our tests.", "With spin–orbit coupling a gap in r²SCAN+rVV10 is usually too narrow, so it needn't be nearer the real one than the gap without.", "Its values with spin–orbit coupling are our DFT code's without it, plus the changes that VASP finds in r²SCAN, since our DFT code can't add it with our PAW files that hold 4f electrons in the core."], "caution": "Some of these results are doubtful; see the notes after them.", "structure": {"cell": {"a": 8.033, "c": 22.36}, "sites": [["Tl", "3a", 0, 0, 0], ["Tl", "9e", 0.5, 0, 0], ["Sm", "3b", 0, 0, 0.5], ["Y", "9d", 0.5, 0, 0.5], ["S", "6c", 0, 0, 0.2332], ["S", "18h", 0.1643, 0.8357, 0.0994]], "relaxed_in": "r²SCAN+rVV10", "before_relaxation": {"source": "a calculated one from the Alexandria database", "space_group": "R-3m", "cell": {"a": 8.119, "c": 22.548}, "sites": [["Tl", "3a", 0, 0, 0], ["Tl", "9e", 0.5, 0, 0], ["Sm", "3b", 0, 0, 0.5], ["Y", "9d", 0.5, 0, 0.5], ["S", "6c", 0, 0, 0.2326], ["S", "18h", 0.1644, 0.8356, 0.1001]]}}, "values": {"formation_energy_eV_per_atom": -1.728, "energy_above_hull_meV_per_atom": 1, "band_gap_eV": 1.7, "density_g_per_cm3": 5.94, "volume_Å3_per_atom": 26.03, "magnetic_order_without_4f_moments": "none", "formation_energy_with_spin_orbit_eV_per_atom": -1.695, "band_gap_with_spin_orbit_eV": 1.59, "dimensions_of_bonding": 3, "is_polar": false, "nearest_neighbours_Å": {"Y–S": 2.75, "Sm–S": 2.79, "Tl–S": 3.19}, "neighbours": {"Tl1": "6 S at 3.19 Å [TlS₆ octahedron, angles 77 to 103°]", "Tl2": "6 S at 3.22 Å [TlS₆ octahedron, angles 77 to 103°]", "Sm": "6 S at 2.79 Å [SmS₆ octahedron, angles 86 to 94°]", "Y": "6 S (4 at 2.75 and 2 at 2.76 Å) [YS₆ octahedron, angles 86 to 94°]", "S1": "3 Y at 2.76 Å and 3 Tl at 3.22 Å", "S2": "2 Y at 2.75 Å, 1 Sm at 2.79 Å and 3 Tl (1 at 3.19 and 2 at 3.22 Å)"}, "lowest_mixture_of_other_formulas": [{"formula": "TlYS2", "space_group": "R-3m", "share_of_atoms": 0.75, "formation_energy_eV_per_atom": -1.736, "structure_is_from": "the Materials Project"}, {"formula": "TlSmS2", "space_group": "R-3m", "share_of_atoms": 0.25, "formation_energy_eV_per_atom": -1.707, "structure_is_from": "the Materials Project"}], "energy_above_that_mixture_meV_per_atom": 1}, "notes_on_the_results": {"notes": ["Through its 6 S, Tl1 shares edges with 6 Tl and 6 Y, and corners with 6 Sm. Through its 6 S, Tl2 shares edges with 6 Tl, 2 Sm and 4 Y, and corners with 6 Y. Through its 6 S, Sm shares edges with 6 Tl and 6 Y, and corners with 6 Tl. Through its 6 S, Y shares edges with 6 Tl, 2 Sm and 4 Y, and corners with 6 Tl.", "The formation energy is relative to hcp Tl, rhombohedral Sm, hcp Y (ferromagnetic in r²SCAN+rVV10, unlike the real metal; the moments lower that metal by about 40 meV per Y atom) and orthorhombic S₈.", "No moments survive from a start with parallel spins.", "Whether the band gap is direct is left open, since the calculated cell is nearly 4 copies of a smaller one, whose bands it folds together.", "In VASP's r²SCAN, the gap with spin–orbit coupling is 1.64 eV, against 1.75 eV without it. Its band edges weren't searched for again with spin–orbit coupling, so its gap with that may be too wide."], "on_the_method": {"known_error": "On compounds with a large volume per atom in our tests, it missed measured formation enthalpies by 0.06 eV per atom and volumes by 1.7% on average. Its competing phases and elements may have used any of our builds. Put on one zero, their energies agreed within 0.13 meV per atom in nine of ten, but about one magnetic run in fifty ended in another state."}}, "run_times": {"relaxation_and_ground_state": ["The learned potential PET-OMat, first guess at the structure, which DFT may not use (16 atoms): 16 s on 4 vCPUs (Intel Xeon).", "Our DFT code, r²SCAN+rVV10 single point (16 atoms, 25 k-points, spin-polarised): 18 s on 4 vCPUs (Intel Xeon).", "Our DFT code, r²SCAN+rVV10 relaxation, 2 runs (16 atoms): 5 s (25 k-points, 5 steps) and 9 s (100 k-points, 2 steps) on 16 vCPUs.", "Our DFT code, r²SCAN+rVV10 single point with band energies (16 atoms, 25 k-points, bands at 35 k-points): 8 s on 16 vCPUs (Intel Xeon).", "Our DFT code, r²SCAN+rVV10 single point with band energies (16 atoms, 25 k-points, bands at 14 k-points): 17 s on 4 vCPUs (Intel Xeon)."]}}